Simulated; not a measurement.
{"formula": "Ti6ZnAl2", "space_group": "C2/m", "property": "relaxed structure and formation energy", "method": {"name": "r²SCAN", "program": "dft", "known_error": "On alloys and other crystals with few anions or none in our tests, it missed measured formation enthalpies by 0.05 eV per atom and volumes by 1.5% on average. Its competing phases and elements may have used any of our builds. Put on one zero, their energies agreed within 0.13 meV per atom in nine of ten, but about one magnetic run in fifty ended in another state."}, "notes": ["A learned potential took the relaxation's first steps, and DFT finished it. No distortion of lower symmetry was looked for, except any that an order of spins or orbitals brings, so the crystal may be unstable against one.", "The hull is built from a list of measured and predicted phases of these elements, in the same method. Most of those were relaxed by a learned potential and then loosely by DFT, which in a few left the potential's cell as it was.", "In our tests the cohesive energies of 22 transition metals missed by 0.4 eV per atom on average, and a compound carries its elements' errors in proportion.", "The states at the Fermi level are averaged over about 0.1 eV.", "A label such as Ti1 counts that element's sites, in the structure's order.", "The formation energy is relative to ω-Ti (lower in r²SCAN than its usual form), hcp Zn and fcc Al.", "Our list of phases has no other structure of this formula, so none was compared."], "caution": "Some of these results are doubtful; see the notes after them.", "structure": {"cell": {"a": 13.857, "b": 3.088, "c": 7.152, "beta": 104.37}, "sites": [["Ti", "4i", 0.2204, 0, 0.3248], ["Ti", "4i", 0.3366, 0, 0.0111], ["Ti", "4i", 0.4463, 0, 0.6855], ["Zn", "2a", 0, 0, 0], ["Al", "4i", 0.1095, 0, 0.6422]], "relaxed_in": "r²SCAN", "before_relaxation": {"source": "a calculated one from the Alexandria database", "space_group": "C2/m", "cell": {"a": 14.494, "b": 2.918, "c": 7.058, "beta": 93.75}, "sites": [["Ti", "4i", 0.2245, 0, 0.3261], ["Ti", "4i", 0.3368, 0, 0.0096], ["Ti", "4i", 0.4436, 0, 0.6719], ["Zn", "2a", 0, 0, 0], ["Al", "4i", 0.1108, 0, 0.6517]]}}, "values": {"formation_energy_eV_per_atom": -0.244, "energy_above_hull_meV_per_atom": 62, "cohesive_energy_eV_per_atom": 4.33, "band_gap_eV": 0.0, "states_at_fermi_level_per_eV_per_atom": 0.58, "unenhanced_sommerfeld_coefficient_mJ_per_K2_per_mol_of_atoms": 1.37, "density_g_per_cm3": 4.55, "volume_Å3_per_atom": 16.47, "magnetic_order": "antiferromagnetic", "kind_of_order_is_decided_in_this_method": true, "net_moment_μB_per_formula_unit": 0.0, "dimensions_of_bonding": 3, "is_polar": false, "nearest_neighbours_Å": {"Ti–Zn": 2.68, "Ti–Al": 2.75, "Ti–Ti": 2.76}, "neighbours": {"Ti1": "9 Ti at 2.76 to 3.09 Å and 3 Al (2 at 2.78 and 1 at 3.04 Å)", "Ti2": "2 Zn at 2.76 Å, 9 Ti at 2.80 to 3.24 Å and 2 Al at 2.86 Å", "Ti3": "2 Zn at 2.68 Å, 4 Al (2 at 2.75 and 2 at 2.82 Å) and 7 Ti at 2.76 to 3.35 Å", "Zn": "8 Ti (4 at 2.68 and 4 at 2.76 Å) and 2 Zn at 3.09 Å", "Al": "9 Ti at 2.75 to 3.04 Å and 3 Al (2 at 3.09 and 1 at 3.21 Å)"}, "shortest_distances_of_other_pairs_Å": {"Zn–Al": 3.28}, "lowest_mixture_of_other_formulas": [{"formula": "Ti3Al", "space_group": "P6_3/mmc", "share_of_atoms": 0.667, "formation_energy_eV_per_atom": -0.296, "structure_is_from": "the Materials Project"}, {"formula": "Ti4Zn3Al", "space_group": "Pmmm", "share_of_atoms": 0.267, "formation_energy_eV_per_atom": -0.311, "structure_is_from": "Alexandria"}, {"formula": "Ti3ZnAl2", "space_group": "P4/mmm", "share_of_atoms": 0.067, "formation_energy_eV_per_atom": -0.388, "structure_is_from": "Alexandria"}], "energy_above_that_mixture_meV_per_atom": 62}, "notes_on_the_results": {"notes": ["Only some starts reach its moments, and DFT often gives such a metal moments that the real one lacks, so this one's may not be real."]}, "run_times": {"relaxation_and_ground_state": ["The learned potential PET-MAD, first guess at the structure, which DFT may not use (9 atoms): 15 s on 4 vCPUs (AMD EPYC).", "r²SCAN single point, 6 runs (9 atoms): from 10 s (240 k-points, light settings) to 16 s (80 k-points, spin-polarised) on 4 vCPUs (AMD EPYC), summing to 80 s.", "r²SCAN single point, 24 runs: from 8 s (9 atoms, 240 k-points, spin-polarised, light settings) to 73 s (18 atoms, 384 k-points, spin-polarised) on 16 vCPUs (AMD EPYC), summing to 7.9 min.", "r²SCAN relaxation, 9 runs: from 8 s (18 atoms, 144 k-points, 2 steps) to 83 s (18 atoms, 135 k-points, spin-polarised, 18 steps) on 16 vCPUs (AMD EPYC), summing to 6.3 min.", "r²SCAN single point with band energies (18 atoms, 384 k-points, bands at 388 k-points, spin-polarised): 1.7 min on 16 vCPUs (AMD EPYC).", "Together these used 4.4 vCPU-hours."]}}